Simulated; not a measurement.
{"formula": "Y6In2Al", "space_group": "P-62m", "property": "magnetic ground state among collinear orders", "method": {"name": "r²SCAN", "program": "dft", "known_error": "On metals with no moment on V to Ni or in an f shell in our tests, it told rightly whether a magnet has a net moment or is an antiferromagnet in 4 of 7, gave moments to 7 of 18 that have no magnetic order, and made weak magnets' moments several times too large. Its competing phases and elements may have used any of our builds. Put on one zero, their energies agreed within 0.13 meV per atom in nine of ten, but about one magnetic run in fifty ended in another state."}, "notes": ["The moments are spins alone, and a site's is that within a sphere whose radius is about 0.4 of its atom's shortest bond.", "A label such as Y1 counts that element's sites, in the structure's order.", "The polarisation is averaged over about 0.1 eV.", "r²SCAN can give a metal moments that are too large, or that the real one lacks, and can choose the wrong order."], "caution": "Some of these results are doubtful; see the notes after them.", "values": {"magnetic_order": "ferromagnetic", "kind_of_order_is_decided_in_this_method": true, "net_moment_μB_per_formula_unit": 4.65, "magnetisation_T": 0.21, "site_moments_μB": {"Y1": 0.29, "Y2": 0.38, "In": -0.06, "Al": -0.03}, "spin_polarisation_at_fermi_level_percent": 43, "list_of_orders": [{"order": "parallel spins", "energy_meV_per_magnetic_atom": 0}, {"order": "another order (0.3 μB on only 1/3 of the Y)", "energy_meV_per_magnetic_atom": 26}, {"order": "parallel spins (0.2 μB on only 1/6 of the Y)", "energy_meV_per_magnetic_atom": 50}, {"order": "parallel spins (0.1 μB on Y)", "energy_meV_per_magnetic_atom": 54}]}, "structure": {"cell": {"a": 8.633, "c": 4.038}, "sites": [["Y", "3f", 0.259, 0, 0], ["Y", "3g", 0.6033, 0, 0.5], ["In", "2c", "1/3", "2/3", 0], ["Al", "1b", 0, 0, 0.5]], "relaxed_in": "r²SCAN", "starting_structure": "a calculated one from the Alexandria database"}, "ground_state": {"method": "r²SCAN", "program": "dft", "energy_above_hull_meV_per_atom": 8}, "notes_on_the_results": {"notes": ["By their coarse meshes of k-points, the list's energies can be several meV off.", "This is the lowest state found from seven collinear starts. The list's distances and energies, per Y, are from rougher runs with fewer k-points, on the structure relaxed from parallel spins. With the two compared states relaxed and with the full k-points, the best other state lies 17.4 meV per Y higher. The list leaves out the state without moments, which lies at +85.", "The best other state, which lay at +26 meV per Y in the rougher runs, has relaxed into a structure that differs from the ground state's by a strain of up to 3.1% and shifts of up to 0.09 Å. A start with parallel spins that is relaxed from there reaches no clearly lower form."]}}